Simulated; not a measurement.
{"formula": "LaZnSbO", "space_group": "P4/nmm", "property": "Seebeck coefficient against doping and temperature", "of": {"carriers": "holes"}, "method": {"name": "Boltzmann equation at a constant relaxation time, on r²SCAN's bands with spin–orbit coupling", "program": "The DFT code and BoltzTraP2 26.3.1", "known_error": "In our tests on six undoped semimetals at 300 K, it had the wrong sign in four, and missed the measured coefficients by 9 to 177 μV/K. In later tests with the DFT code on ScAs and WSi₂, whose bands overlap by over 1 eV, it had the right signs, and missed their small coefficients by up to 7 μV/K. In our tests on 18 doped crystals with gaps under 1 eV in r²SCAN, it missed 76 measured coefficients by 24 μV/K in the median, and nine in ten by under 100. Our checks add no k-points between the lines that a note describes, so a value can occasionally be off by several times what they show, above all where many bands cross near an edge, as in a supercell."}, "notes": ["The undoped values hang on the gap, and the coefficient above all on the assumption that electrons and holes have the same relaxation time.", "Each mass is that of one parabolic band with as many holes and the same conductivity or Seebeck coefficient. Those are of the holes alone, and count the undoped crystal's own among them.", "While one sign of carrier conducts, the coefficient depends on how the relaxation time changes with energy, and not on its length. The second set of values has scattering in proportion to the density of states, which in doped crystals missed measurements by more, nearly always falling short, and sometimes had the wrong sign.", "Doping only moves the Fermi level in the static crystal's bands, which is crude at 10²¹ per cm³. Phonon drag and polarons are left out, and whether the crystal can be so doped or so heated isn't calculated.", "The remaining notes are on the crystal's structure and ground state.", "With spin–orbit coupling a gap in r²SCAN is usually too narrow, so it needn't be nearer the real one than the gap without."], "caution": "Some of these results are doubtful; see the notes after them.", "structure": {"origin_choice": 2, "cell": {"a": 4.228, "c": 9.602}, "sites": [["La", "2c", 0.25, 0.25, 0.3796], ["Zn", "2a", 0.75, 0.25, 0], ["Sb", "2c", 0.25, 0.25, 0.8226], ["O", "2b", 0.75, 0.25, 0.5]], "relaxed_in": "r²SCAN", "starting_structure": "a calculated one from the Materials Project"}, "values": {"net_doping_per_cm3": [1e+18, 1e+19, 1e+20, 1e+21], "seebeck_coefficient_microvolt_per_K": {"300 K": [-37, 83, 92, 37], "600 K": [-43, -1, 149, 70], "900 K": [-31, -12, 132, 97]}, "seebeck_coefficient_with_scattering_by_density_of_states_microvolt_per_K": {"300 K": [-80, -19, 26, 22], "600 K": [-103, -94, 12, 43], "900 K": [-108, -107, -55, 58]}, "seebeck_coefficient_by_axis_microvolt_per_K": {"a": {"300 K": [-41, 81, 93, 38], "600 K": [-46, -5, 149, 71], "900 K": [-34, -15, 131, 98]}, "c": {"300 K": [47, 117, 78, 10], "600 K": [73, 100, 139, 21], "900 K": [97, 109, 152, 33]}}, "conductivity_over_relaxation_time_1e18_per_ohm_m_s": {"300 K": [1.0, 1.1, 5.9, 47], "600 K": [3.1, 3.0, 6.0, 46], "900 K": [5.9, 5.8, 7.2, 46]}, "conductivity_over_relaxation_time_by_axis_1e18_per_ohm_m_s": {"a": {"300 K": [1.5, 1.6, 8.5, 68], "600 K": [4.5, 4.3, 8.6, 68], "900 K": [8.7, 8.4, 10, 67]}, "c": {"300 K": [0.12, 0.17, 0.76, 4.0], "600 K": [0.27, 0.29, 0.72, 3.6], "900 K": [0.4, 0.41, 0.72, 3.2]}}, "undoped_seebeck_coefficient_microvolt_per_K": {"300 K": -53, "600 K": -47, "900 K": -33}, "undoped_seebeck_coefficient_with_scattering_by_density_of_states_microvolt_per_K": {"300 K": -85, "600 K": -104, "900 K": -108}, "undoped_seebeck_coefficient_by_axis_microvolt_per_K": {"a": {"300 K": -56, "600 K": -51, "900 K": -36}, "c": {"300 K": 34, "600 K": 69, "900 K": 96}}, "undoped_conductivity_over_relaxation_time_1e18_per_ohm_m_s": {"300 K": 1.1, "600 K": 3.1, "900 K": 5.9}, "undoped_conductivity_over_relaxation_time_by_axis_1e18_per_ohm_m_s": {"a": {"300 K": 1.5, "600 K": 4.6, "900 K": 8.7}, "c": {"300 K": 0.12, "600 K": 0.26, "900 K": 0.39}}, "undoped_carriers_of_each_sign_per_cm3": {"300 K": 4.8e+18, "600 K": 1.6e+19, "900 K": 3.4e+19}, "fermi_level_below_the_valence_band_top_eV": {"300 K": [-0.01, 0.02, 0.13, 0.38], "600 K": [-0.03, -0.01, 0.1, 0.37], "900 K": [-0.05, -0.04, 0.06, 0.36]}, "conductivity_mass_in_electron_masses": {"300 K": [0.37, 0.38, 0.48, 0.6], "600 K": [0.46, 0.46, 0.51, 0.61], "900 K": [0.52, 0.52, 0.54, 0.62]}, "seebeck_mass_in_electron_masses": {"300 K": [0.49, 0.5, 0.71, 1.2], "600 K": [0.69, 0.71, 0.83, 1.2], "900 K": [0.88, 0.88, 0.95, 1.2]}, "highest_power_factor_over_relaxation_time_1e10_W_per_m_K2_s": {"300 K": 7.0, "600 K": 24, "900 K": 44}, "doping_at_that_power_factor_per_cm3": {"300 K": 5e+20, "600 K": 6e+20, "900 K": 8e+20}, "seebeck_coefficient_at_that_power_factor_microvolt_per_K": {"300 K": 54, "600 K": 90, "900 K": 111}, "with_a_coefficient_of_at_least_100_microvolt_per_K": {"highest_power_factor_over_relaxation_time_1e10_W_per_m_K2_s": {"300 K": 4.8, "600 K": 24}, "doping_at_that_power_factor_per_cm3": {"300 K": 8e+19, "600 K": 5e+20}, "seebeck_coefficient_at_that_power_factor_microvolt_per_K": {"300 K": 100, "600 K": 100}}, "gap_of_these_bands_eV": 0.0}, "ground_state": {"method": "r²SCAN", "program": "dft", "energy_above_hull_meV_per_atom": 0, "magnetic_order": "none"}, "notes_on_the_results": {"notes": ["The undoped crystal's own electrons and holes change the coefficient by 10 μV/K or more up to 10¹⁹ per cm³ at 300 K, up to 10²⁰ at 600 K and up to 10²⁰ at 900 K, and the second set's often at heavier doping and lower temperature too. Those values, of which some even have their sign reversed, hang on the gap, and on giving electrons and holes the same relaxation time. r²SCAN can close a real gap. HSE06 gives these bands a gap of 0.36 eV.", "The bands have next to no gap or overlap, against a gap of 0.20 eV without spin–orbit coupling. A narrow gap or an overlap can change much with the method, and these results with it. r²SCAN puts empty f bands too low and filled ones too high, so these results would be unreliable if the narrow f bands of La lay near a band edge, which this calculation doesn't tell.", "Within 0.3 eV of their top, the valence bands have maxima at Γ (one valley).", "The sums count the calculated bands' states within 1.2 eV of the band edges, with BoltzTraP2's limit on the Fermi function's argument (fd._FD_XMAX) set to 60. For the second set, our script finds the mean squared velocity at each energy in bins of 0.005 meV, on up to eight randomly shifted k-meshes.", "BoltzTraP2 interpolated the bands from 618 k-points that symmetry leaves distinct, and misses further points near the edges by about 1 meV. The crystal's lattice planes lie up to 9.6 Å apart, so each k-point near a band edge was put on a line of 16 across the zone, at right angles to those planes. As a check, the sums were repeated with lines of half as many, and with a Fourier series that is smoother from one line to the next, and on a coarser mesh of the interpolated bands, each time with other random shifts. That changes the given tables of Seebeck coefficients and conductivities by 1% or less, with a coefficient's size taken as at least 86 μV/K and at most 500.", "The values without an axis are for grains of all orientations side by side. It can conduct under 5% as well along c as it does at best, so the coefficient there is of little use, and a few carriers of the other sign can set it.", "The highest power factor is sought among the dopings of 10¹⁷ to 10²¹ per cm³ that give the coefficient the carriers' own sign, and leave the Fermi level within 0.5 eV of the gap. At 300 and 600 K its coefficient is under 100 μV/K in size, so the carriers' own conduction of heat would leave a poor thermoelectric.", "The remaining notes are on the crystal's structure and ground state.", "In r²SCAN, a gap as narrow as this crystal's is often half the real one, or less."]}, "run_times": {"this_property": ["r²SCAN+SOC single point with band energies, 4 runs (8 atoms, 100 k-points): from 12 s (bands at 40 k-points) to 23 s (bands at 87 k-points) on 16 vCPUs (AMD EPYC), summing to 64 s.", "r²SCAN+SOC single point with band energies, 2 runs (8 atoms, 100 k-points): 97 s (bands at 187 k-points) and 2.2 min (bands at 188 k-points) on 4 vCPUs (Intel Xeon).", "BoltzTraP2, band interpolation and Boltzmann transport, 4 runs (8 atoms, 7 bands): from 19 s to 44 s (both of those: 618 irreducible k-points) on 4 vCPUs (AMD EPYC), summing to 2.1 min.", "BoltzTraP2, band interpolation and search for valleys (8 atoms, 7 bands, 249 irreducible k-points): 8 s on 4 vCPUs (AMD EPYC).", "Together these used 41 vCPU-minutes."]}}